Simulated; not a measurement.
{"formula": "C17H12F3NO2", "space_group": "P-1", "property": "effective masses", "method": {"name": "r²SCAN+rVV10 without spin–orbit coupling or phonons, as the bare bands' conductivity masses, averaged over each edge's carriers at 300 K", "program": "The DFT code and BoltzTraP2 26.3.1"}, "notes": ["A carrier's mass is the harmonic mean over directions.", "The distance to the next band is the least at one k-point, among the states within 0.1 eV of the edge.", "A density-of-states mass gives the effective density of states at 300 K, and can lie under the conductivity mass where a band isn't parabolic.", "Values are capped at 50 mₑ. A heavier mass is only rough, and the interpolation's noise can make it far too light.", "Coordinates of k are in the reciprocal axes of the conventional cell.", "The remaining notes are on the crystal's structure and ground state.", "In a crystal of molecules, the gap in r²SCAN+rVV10 was typically 35 to 45% narrower than by G₀W₀ in our tests."], "values": {"electron_mass_mₑ": 7.8, "electron_masses_by_direction_mₑ": {"at 19° from [101]": 5.8, "at 21° from a": 7.3, "along b": 14}, "electron_density_of_states_mass_mₑ": 6.3, "effective_density_of_conduction_states_at_300_K_per_cm3": 4e+20, "conduction_bottom_at": "zone-boundary point k = (0.5, 0, 0)", "distance_to_the_next_conduction_band_eV": 0.0, "hole_mass_mₑ": 5.8, "hole_masses_by_direction_mₑ": {"along [011]": 2.1, "at 19° from [1−11]": 32, "at 20° from a": "over 50"}, "hole_density_of_states_mass_mₑ": 7.6, "effective_density_of_valence_states_at_300_K_per_cm3": 5.3e+20, "valence_top_at": "zone-boundary point k = (0.5, 0.5, −0.5)", "distance_to_the_next_valence_band_eV": 0.07}, "structure": {"cell": {"a": 7.836, "b": 7.848, "c": 11.62, "alpha": 108.94, "beta": 95.84, "gamma": 90.01}, "sites": [["C", "2i", 0.0049, 0.0273, 0.355], ["C", "2i", 0.1152, 0.1353, 0.699], ["C", "2i", 0.1468, 0.6952, 0.8352], ["C", "2i", 0.2181, 0.517, 0.4669], ["C", "2i", 0.2574, 0.7603, 0.0855], ["C", "2i", 0.2668, 0.5508, 0.5908], ["C", "2i", 0.2813, 0.6261, 0.4064], ["C", "2i", 0.3274, 0.2081, 0.0519], ["C", "2i", 0.3252, 0.7297, 0.874], ["C", "2i", 0.3543, 0.23, 0.8481], ["C", "2i", 0.389, 0.2315, 0.1719], ["C", "2i", 0.3792, 0.696, 0.6564], ["C", "2i", 0.395, 0.7695, 0.4708], ["C", "2i", 0.3867, 0.7561, 0.9966], ["C", "2i", 0.4371, 0.2188, 0.9669], ["C", "2i", 0.4437, 0.804, 0.5946], ["C", "2i", 0.4375, 0.732, 0.7869], ["H", "2i", 0.0638, 0.8538, 0.5975], ["H", "2i", 0.0471, 0.2602, 0.7341], ["H", "2i", 0.0686, 0.0558, 0.284], ["H", "2i", 0.1028, 0.0002, 0.4201], ["H", "2i", 0.1314, 0.404, 0.4164], ["H", "2i", 0.1988, 0.152, 0.6334], ["H", "2i", 0.1907, 0.189, 0.0244], ["H", "2i", 0.222, 0.4615, 0.6362], ["H", "2i", 0.2447, 0.5965, 0.3093], ["H", "2i", 0.2989, 0.231, 0.2365], ["H", "2i", 0.4482, 0.852, 0.4234], ["H", "2i", 0.4674, 0.0848, 0.3553], ["O", "2i", 0.2227, 0.1112, 0.8021], ["O", "2i", 0.3946, 0.3425, 0.804], ["N", "2i", 0.0025, 0.6627, 0.8031], ["F", "2i", 0.1199, 0.8564, 0.0677], ["F", "2i", 0.1971, 0.5945, 0.0739], ["F", "2i", 0.3201, 0.8389, 0.2029]], "relaxed_in": "r²SCAN+rVV10", "starting_structure": "a measured one from the Crystallography Open Database"}, "ground_state": {"method": "r²SCAN+rVV10", "program": "dft", "energy_above_hull_meV_per_atom": 285, "magnetic_order": "none"}, "notes_on_the_results": {"notes": ["Holes, whose edge lies at the zone-boundary point k = (0.5, 0.5, −0.5): 2.11 mₑ along [011], 31.6 at 19° from [1−11] and 82 at 20° from a, with a harmonic mean of 5.80. Their density-of-states mass, with all bands and valleys, is 7.62 mₑ. At the edge's own wavevector, the next band lies 0.21 eV lower. Among the states within 0.1 eV of the edge, that vertical distance falls to about 0.07 eV.", "The remaining notes are on the crystal's structure and ground state.", "Its volume ends 10% smaller than in the measured structure from which it began. The calculation leaves out thermal and zero-point expansion."], "on_the_method": {"known_error": "We have no test on crystals of molecules or on bands as narrow as its electrons' and holes', whose masses depend strongly on the functional, and whose real carriers often hop as small polarons."}}, "run_times": {"this_property": ["r²SCAN+rVV10 single point with band energies, 5 runs (70 atoms, 18 k-points): from 16 s (bands at 46 k-points) to 3.2 min (bands at 320 k-points) on 16 vCPUs, summing to 6.7 min.", "BoltzTraP2, band interpolation and Boltzmann transport (70 atoms, 7 bands, 535 irreducible k-points): 9 s on 4 vCPUs (AMD EPYC).", "Together these used 1.8 vCPU-hours."]}}